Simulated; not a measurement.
{"film": "amorphous In–Al–Zn oxide (In:Al:Zn = 3:1:2)", "defect": "an oxygen vacancy", "series": "Oxygen vacancies in amorphous In–Al–Zn oxide (In:Al:Zn = 3:1:2), from site to site", "method": "Plane-wave PAW DFT in our DFT code, at the one k-point (¼, ¼, ¼) and at the film's own fixed lattice. r²SCAN found the structures, with the middle of a smooth cutoff at 330 eV in the searches and then at 540 eV. HSE06, DD-PBE0 and HISS are single points at those structures, at 510 eV. DD-PBE0 has 1/ε∞ = 0.274 of exact exchange, by the film's calculated ε∞, and HISS is a double range-separated hybrid. An even number of electrons was relaxed without spin, and then tested for a lower magnetic state in r²SCAN, but in the hybrids only at saddles with a narrow gap. \"HSE06, relaxed\" is no single point, but has each structure converged again in HSE06. At each charge DFT relaxed starting structures about the site, and for a full shell that stayed there a learned potential proposed more. The lowest form at the site was taken, which needn't be the lowest in the cell. Where hops were searched, it then settled, step by step, into any lower minimum that it reaches with its electrons kept, either over less than 0.2 eV or, if that minimum is no hop away, by a way no higher than its lowest hop. Values are for the settled form unless they say otherwise. A vacancy lies at that O site of the perfect film which is left over when all O are matched to those by the least movement, so it can move while trapped electrons stay on some of the same metals. An ionised one often settles at another site, and its main level then includes that move. Annealing, which wasn't done, would let an ionised one find lower sites and the glass close up further about it, and so raise its levels. Where no other start held two electrons, some moved metals or an O by 1 to 3 Å to make room for them, and how fast such a form arises is unknown. A formation energy has the Fermi level at the conduction edge, counts O from ½O₂ and H from ½H₂ at rest, and has Kumagai and Oba's correction for a charge's images. A level (q/q′) is the Fermi level at which those charges tie. Levels are counted from the same method's conduction edge in the perfect cell, with its atoms at rest, so a negative one is in the gap and a positive one in the band. That edge is at Γ, from a 2×2×2 mesh. Electrons that spread over more than a quarter of the atoms are the band's, and give no value. Atoms' shares and charges, lengths and harmonic wavenumbers are r²SCAN's. A free energy adds the ideal gas and three modes for each atom that comes or goes, and no other change in the film's vibrations or edges. To see whether the glass itself had relaxed, each full shell's form was undone, with any missing O put back in the best of up to 25 holes. A form one hop away wasn't, and may include such a gain. It's the end of one of the lowest few hops, and others may end lower. A metal counts as bonded to O and to H within 2.65 and 2.45 Å for In, 2.35 and 2.2 Å for Al and 2.5 and 2.25 Å for Zn. A bond to O is broken or made if it passes that by 0.15 Å on both sides. Coordinates are in Å from the O, the vacant site, the H or the middle of two H.", "film's_making": "The film is modelled by 6 cubic and periodic cells of 154 atoms, with no surface and no hydrogen of their own. They're fully oxidised (In at +3, Al at +3, Zn at +2), so no cation dopes them, and they have no carriers. A learned potential cooled each from a melt, at 30 K/ps from 1,900 to 700 K, at no pressure. Its cations began mixed at random, and cells so small can't show whether they would separate. r²SCAN relaxed the cells to zero pressure, though a cube keeps a shear stress, mostly of 1 to 2 GPa, and aged them: it put a vacancy (neutral, and +2) or a proton at each O, or a hydride beside each metal atom, relaxed, undid that and relaxed again, and kept forms that were over 0.04 eV lower with no O–O or metal–metal bond. A wider search can still find lower ones. A sputtered or ALD film isn't made so, and its structure may differ.", "known_errors": "A random sample of defects was repeated, across some tens of amorphous oxides of In or Sn with various other cations. At the same structures, 34 r²SCAN levels differed in VASP by 0.03 eV, and 70 formation energies by 0.05 (root mean squares; 2 and 4% of the gap). From each method's conduction edge, 136 levels lay on average 0.53 eV higher in r²SCAN than in the RPA with G₀W₀'s edge, and 0.38 higher in HSE06 (20 and 14% of G₀W₀'s gap). DD-PBE0's and HISS's differed from the RPA's by 2 and 4% of it (root mean squares), though their gaps are 19 and 23% wider. None of those was a one-electron level, or that of a hydroxyl's own search. The following tests are of the same methods in amorphous In–Ga–Zn oxides, and not in this film. At 34 sites r²SCAN's search was repeated with twice the effort and another seed. Of their 60 forms, 49 kept their energy within 0.05 eV. Seven came out lower, by up to 0.4 eV (about 30% of r²SCAN's gap), and four higher, by up to 0.75. Forms in five compositions were relaxed again in cells eight times as large, in r²SCAN at the lower cutoff and with no new search. Some bare vacancies then gave their electrons to the band, and fell by 0.4 to 1.5 eV (30% of r²SCAN's gap or more), so the small cell can hold forms that a film wouldn't. They were all three neutral ones whose filled level lay within 0.3 eV of the conduction edge, three of 13 from there to 0.7, and seven of nine at +1 within 0.6, but none of 13 deeper forms. With electrons kept at the defect, 39 levels moved by 0.05 eV (root mean square; 4% of that gap), and 81 formation energies by 0.06, but 20 others, in which more than five atoms move over 0.5 Å, by 0.18 (15%). Where the ionised vacancy barely stays at its site, how far it settles depends on the search. ", "lab_check": "Nothing that this method gives for defects in this film has been checked against measurements. Against six measured amorphous oxides with Sn or Mg, HSE06's gaps were on average 31% too narrow, and HISS's and DD-PBE0's 12 and 15% off (root mean squares). What follows is of the same method in oxides of In, Ga and Zn alone. We found no measured thermodynamic level or formation energy of this defect in an amorphous film, so those and their trends with composition are unchecked. In crystalline ZnO, each method makes the vacancy deep, with no stable +1 charge, as is observed. Its filled level's depth there was 32% (1.0 eV) less than its absorption peak's energy in HSE06, which misses our bar of 0.8 eV, and 9 to 11% less in DD-PBE0 and HISS. With no bar set, 53 neutral vacancies' filled levels in amorphous InGaZnO₄ were compared with the mean optical depths of states in two sorts of transistor, which were put down to vacancies only by comparison with DFT. On average HSE06's were 17 and 31% too shallow, DD-PBE0's 36 and 13% too deep, and HISS's within 15%. HSE06's gap of amorphous InGaZnO₄ is 21% under measured ones, and DD-PBE0's and HISS's are 8 to 9% over.", "cell": {"atoms": "In33 Al11 Zn22 O88", "side_Å": 12.54, "film's_density_g/cm³": 5.88}, "site": "cell 2, site 118 (InAlZn), an O that was chosen at random, apart from its cell's others", "that_O_in_the_perfect_film": {"its_metals_(and_how_many_O_each_has)": "Al at 1.76 Å (4 O), Zn at 1.91 Å (4 O), In at 2.04 Å (5 O)", "Bader_charge_e": -1.43, "electron's_potential_energy_over_the_mean_at_O_eV": -0.2, "atoms_within_3.5_Å_xyz": "O 0.00 0.00 0.00; Al -0.44 1.05 1.35; Zn 1.67 -0.80 0.43; In -1.52 -0.83 -1.07; O -1.81 1.82 0.49; O -0.32 0.08 2.82; O 0.72 2.39 1.41; O -0.03 -2.06 -2.01; O 1.09 -2.58 1.00; O -1.99 0.89 -2.19; O 2.61 0.15 1.82; O -0.14 2.91 -1.29; Al -1.83 2.35 -1.21; Zn 2.58 1.83 0.79; In 1.25 1.91 -2.63; O 3.19 -1.21 -0.75"}, "cell's_gap_eV": {"r²SCAN": 1.33, "HSE06": 2.41, "DD-PBE0": 3.34, "HISS": 3.33, "HSE06, relaxed": 2.46}, "calculated_static_permittivity_in_the_correction": 13.8, "charges": [{"charge": "+2", "starting_structures": "27", "film's_change": {"furthest_move": "O by 1.45 Å", "move_over_0.5_Å": "7 O, 1 Zn and 1 Al", "bonds_broken": "2 In–O, 1 Al–O and 1 Zn–O", "bonds_made": "4 In–O, 1 Al–O and 2 Zn–O"}, "atoms_within_3.5_Å_xyz": "O -1.26 0.98 0.46; In -1.52 -0.90 -0.74; O -0.11 -1.88 0.67; Zn 1.64 -1.12 1.00; Al -0.22 1.29 1.85; O 1.49 0.67 1.64; Al -1.54 2.03 -1.00; O -1.50 0.77 -2.21; O -0.07 -1.96 -2.00; O 0.02 2.87 -1.00; O 2.97 -1.14 -0.45; Zn 2.78 1.66 0.67; O -0.58 0.24 3.25; Zn 1.95 -1.59 -2.19", "formation_energy_eV": {"r²SCAN": 2.4, "HSE06": 2.64, "DD-PBE0": 3.48, "HISS": 3.77, "HSE06, relaxed": 2.7}, "of_which_the_images'_correction_in_r²SCAN_eV": 0.34}, {"charge": "+1", "starting_structures": "3, of which 3 gave electrons to the conduction band", "no_form": "r²SCAN found none here, and the hybrids weren't tried."}, {"charge": "0", "starting_structures": "31, of which 9 gave electrons to the conduction band", "trapped_electrons": {"of_the_highest_filled_level": "In with 3 O has 26% (and gains 0.75 e), Zn with 3 O has 18% (and gains 0.36 e)", "closest_of_those_metals": "In–Zn at 2.77 Å, against 3.53 in the perfect film"}, "film's_change": {"furthest_move": "Al by 0.83 Å", "move_over_0.5_Å": "1 Al and 1 O", "bonds_broken": "1 Zn–O", "bonds_made": "1 Al–O"}, "atoms_within_3.5_Å_xyz": "Zn 1.35 -0.67 0.39; In -1.10 -0.72 -0.91; O -1.86 1.61 0.43; Al -0.82 1.55 1.89; O -0.38 0.13 2.83; O 1.06 -2.51 1.00; O 0.63 2.45 1.45; O 0.09 -2.14 -2.12; O -1.97 0.83 -2.17; O 2.50 0.11 1.79; O -0.14 2.85 -1.29; Zn 2.52 1.77 0.78; Al -1.83 2.30 -1.22; O 3.11 -1.14 -0.68; In 1.30 1.89 -2.63", "trapped_electrons'_Kohn–Sham_level_eV": {"r²SCAN": -0.72, "HSE06": -1.28, "DD-PBE0": -2.11, "HISS": -1.79, "HSE06, relaxed": -1.31}, "formation_energy_eV": {"r²SCAN": 3.48, "HSE06": 3.33, "DD-PBE0": 3.4, "HISS": 3.84, "HSE06, relaxed": 3.33}}], "level_(+2/0)_from_the_conduction_edge_eV": {"r²SCAN": 0.54, "HSE06": 0.35, "DD-PBE0": -0.04, "HISS": 0.03, "HSE06, relaxed": 0.31}, "stable_charge_at_the_conduction_edge,_before_any_hop": {"r²SCAN": "+2", "HSE06": "+2", "DD-PBE0": "0", "HISS": "+2", "HSE06, relaxed": "+2"}, "those_methods_agree_on_it": false, "notes": ["At charge +2, the film doesn't go back once the defect is undone, but in r²SCAN stays 0.64 eV over where it began."], "note_on_the_runs": "A run of rough relaxations has up to four, with the time of all and the steps of the longest.", "run_times": ["rough r²SCAN relaxations of a search, in our DFT code, 27 runs (153 to 154 atoms): 57 to 1,280 s each on 4 vCPUs (AMD EPYC, AMD EPYC 9755, Intel Xeon).", "relaxations with a learned potential, and not DFT, 2 runs (153 atoms): 6 s each on one shared H100.", "r²SCAN relaxation and single point, in our DFT code, 4 runs (153 to 154 atoms): 171 to 233 s each on 8 vCPUs (AMD EPYC, AMD EPYC 9755).", "single points in HSE06, DD-PBE0, HISS, with the search for lower states, in our DFT code, 3 runs (153 to 154 atoms): 35 to 58 s each on one H100.", "HSE06 relaxation and single point, in our DFT code, 3 runs (153 to 154 atoms): 20 to 21 s each on one H100.", "the molecule O₂ in each method, in our DFT code (2 atoms): 195 s on 8 vCPUs (AMD EPYC).", "r²SCAN force constants by finite differences, in our DFT code (154 atoms): 234 s on 8 vCPUs (AMD EPYC 9755).", "single points in r²SCAN, HSE06, DD-PBE0, HISS, with the search for lower states, in our DFT code (154 atoms): 103 s on one H100.", "single points in HSE06, with the search for lower states, in our DFT code (154 atoms): 33 s on one H100."]}